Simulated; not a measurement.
{"formula": "Cu4O3", "space_group": "I4_1/amd", "property": "vacancy", "of": {"defect": "O vacancy", "site": ["O", "4a", 0, 0.75, 0.125], "charge": 0}, "method": {"name": "r²SCAN supercell, relaxed in a fixed cell", "program": "dft", "known_error": "In 25 pure metals the vacancy's energy was 0.3 eV from the measured one on average and up to 1.1 eV off, and O's in twelve oxides 0.8 eV and up to 1.9; no alloy or metallic compound was checked, and of magnetic compounds only two oxides, whose O vacancies were 0.3 and 0.9 eV too high."}, "notes": ["It is in an antiferromagnetic supercell of 112 atoms that repeats every 11.6 Å.", "In the compound the chemical potential of O is at most its element's, and wherever it is lower, the vacancy costs less by as much.", "Only the neutral defect was calculated, though in a crystal with a gap a charged one may cost less.", "An element's sites are numbered in the order in which the structure lists them.", "The remaining notes are on the crystal's structure and ground state.", "r²SCAN binds monovalent Cu in oxides too weakly against divalent Cu and the metal, by about 0.1 eV for each Cu atom in our test against measurement. So it makes Cu₂O unstable against CuO and Cu, though the real one is stable.", "r²SCAN can choose the wrong magnetic order, or give one to a crystal that really has none."], "caution": "The crystal's structure or ground state is in some doubt; see the notes after the results.", "structure": {"origin_choice": 2, "cell": {"a": 5.799, "c": 9.846}, "sites": [["Cu", "8c", 0, 0, 0], ["Cu", "8d", 0, 0, 0.5], ["O", "4a", 0, 0.75, 0.125], ["O", "8e", 0, 0.25, 0.1366]], "relaxed_in": "r²SCAN", "starting_structure": "a measured one from the Crystallography Open Database"}, "values": {"formation_energy_with_its_atom_put_in_its_element_eV": 2.75, "the_same_with_no_atom_moved_eV": 3.48, "element_as": "O₂ molecules", "change_of_net_moment_muB": 0.0}, "ground_state": {"method": "r²SCAN", "program": "dft", "energy_above_hull_meV_per_atom": 13, "magnetic_order": "antiferromagnetic"}, "notes_on_the_results": {"notes": ["Of the sites that DFT relaxed, the cheapest is O1.", "Relaxing moves the nearest atoms: 4 Cu by 0.18 Å inwards on average. The distances that shorten by 0.4 Å or more, to under 3.6 Å, are 2 Cu–Cu from 3.18 to 2.74 Å and 4 Cu–O from 4.05 to 3.55 Å.", "The crystal's gap in r²SCAN is 0.60 eV, and the vacancy leaves 2.0 empty states in it, about 0.3 eV above the valence band. Its filled levels lie in the valence band or near it, so any electrons that it frees lie that low, which doesn't rule out a deep donor.", "A learned potential (PET-OMat) gave DFT its first guesses, and found no other low minimum by pushing the atoms around this vacancy. Also relaxed: another O1, 0.02 eV higher (its largest move is O's 0.23 Å); O2, 0.24 eV higher (its largest move is Cu's 0.44 Å and its shortest new contact is Cu–Cu at 2.60 Å); another O2, 0.32 eV higher (its largest move is Cu's 0.47 Å and its shortest new contact is Cu–Cu at 2.61 Å).", "The remaining notes are on the crystal's structure and ground state.", "In its magnetic order, a distortion strains the crystal by up to 0.4% and shifts atoms by up to 0.02 Å, which is averaged out in the structure that is given.", "Without a U, the gap in r²SCAN of a compound with moments on an open d shell can be several times too narrow."]}, "run_times": {"this_property": ["The learned potential PET-OMat, relaxations of a supercell with a vacancy (111 atoms, 4 defect positions): 71 s on 16 vCPUs (AMD EPYC).", "r²SCAN relaxation in a fixed cell, 7 runs (2×2×2 k-mesh, spin-polarised): from 1.7 min (111 atoms, 5 steps) to 4.6 min (111 atoms, 7 steps) on 16 vCPUs, summing to 21 min.", "r²SCAN single point (28 atoms, 32 k-points, spin-polarised): 30 s on 4 vCPUs (AMD EPYC).", "r²SCAN single point, 6 runs (111 atoms, spin-polarised): from 76 s (2×2×2 k-mesh) to 5.6 min (32 k-points) on 16 vCPUs, summing to 16 min.", "Together these used 10 vCPU-hours.", "Its runs, timed or not, include those on the perfect crystal, but not any shared ones behind its element's energy."]}}